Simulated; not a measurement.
{"series": "dissociative adsorption, as the site changes (reaction: Ga(C₂H₅)₃(g) → Ga(C₂H₅)₂* + C₂H₅*; crystal: InAs; face: (001)-β2(2×4); cover of the other sites: none)", "what_changes": "the site", "about": "These values are gathered from the members' own records, and the series may have further members that aren't given here. A pair of members is compared in the methods that have both. The methods disagree on it if two put it in opposite orders, each by more than any stated margin, and it's otherwise too close to tell if one is within that margin. Signs are counted likewise. A percentage is null where the mean size is within the margin. Agreement between methods doesn't show that they're right.", "quantities": [{"quantity": "the barrier from the lowest earlier minimum on the surface to the saddle, in eV", "methods_and_checks": ["Plane-wave PAW DFT on slabs in the DFT code, with no zero-point terms. A learned potential proposed the structures, r²SCAN+rVV10 converged them, and any other method is a single point on those. This sort of step missed our check against measurements. Against 3 measured activation energies of hydrides' and HCl's sticking on Si(001) and Ge(001), with zero-point terms added and the lowest of our mechanisms for each, r²SCAN+rVV10 was off by 0.33 eV on average (98% of their mean size), and too low in each. On the same structures the error was 0.26 eV (77%) in HSE06-D3(BJ), 0.21 eV (62%) in rev-vdW-DF2, 0.19 eV (57%) in RPBE. An apparent activation energy of sticking is only a rough measure of the saddle's energy from the gas. RPBE has no dispersion term, so can put a state that dispersion binds, as it does a large adsorbed molecule, far too high. The methods' agreement is therefore also counted without it."], "members": [{"member": "at a threefold atom at the trench's edge and the dimer atom that it bears (bare In and bare As)", "note": "In its lowest product a fragment is also bonded to a further atom of the surface, and other members may have missed such a form.", "r²SCAN+rVV10": 0.01, "HSE06-D3(BJ)": 0.0, "rev-vdW-DF2": 0.03, "RPBE": 0.02}, {"member": "at the two atoms of one dimer (bare As and bare As)", "r²SCAN+rVV10": 1.14, "HSE06-D3(BJ)": 1.22, "rev-vdW-DF2": 1.06, "RPBE": 1.19}], "agreement": {"margin": 0.03, "all methods but RPBE": {"on_each_member's_sign": {"agree": 1, "disagree": 0, "too_close_to_tell": 1}, "on_each_pair's_order": {"agree": 1, "disagree": 0}}, "all methods": {"on_each_member's_sign": {"agree": 1, "disagree": 0, "too_close_to_tell": 1}, "on_each_pair's_order": {"agree": 1, "disagree": 0}}, "HSE06-D3(BJ) against r²SCAN+rVV10": {"on_each_member's_sign": {"agree": 1, "disagree": 0, "too_close_to_tell": 1}, "on_each_pair's_order": {"agree": 1, "disagree": 0}, "mean_difference": 0.035, "mean_absolute_difference_as_percent_of_the_mean_size": 7.8, "mean_absolute_difference_in_changes_between_members_as_percent_of_their_mean_size": 8.0}, "rev-vdW-DF2 against r²SCAN+rVV10": {"on_each_member's_sign": {"agree": 1, "disagree": 0, "too_close_to_tell": 1}, "on_each_pair's_order": {"agree": 1, "disagree": 0}, "mean_difference": -0.03, "mean_absolute_difference_as_percent_of_the_mean_size": 8.7, "mean_absolute_difference_in_changes_between_members_as_percent_of_their_mean_size": 8.8}, "RPBE against r²SCAN+rVV10": {"on_each_member's_sign": {"agree": 1, "disagree": 0, "too_close_to_tell": 1}, "on_each_pair's_order": {"agree": 1, "disagree": 0}, "mean_difference": 0.03, "mean_absolute_difference_as_percent_of_the_mean_size": 5.2, "mean_absolute_difference_in_changes_between_members_as_percent_of_their_mean_size": 3.5}}}, {"quantity": "the largest rise on the whole way from the reactants to the products, any desorption included, in eV", "methods_and_checks": ["Plane-wave PAW DFT on slabs in the DFT code, with no zero-point terms. A learned potential proposed the structures, r²SCAN+rVV10 converged them, and any other method is a single point on those. This sort of step missed our check against measurements. Against 3 measured activation energies of hydrides' and HCl's sticking on Si(001) and Ge(001), with zero-point terms added and the lowest of our mechanisms for each, r²SCAN+rVV10 was off by 0.33 eV on average (98% of their mean size), and too low in each. On the same structures the error was 0.26 eV (77%) in HSE06-D3(BJ), 0.21 eV (62%) in rev-vdW-DF2, 0.19 eV (57%) in RPBE. An apparent activation energy of sticking is only a rough measure of the saddle's energy from the gas. RPBE has no dispersion term, so can put a state that dispersion binds, as it does a large adsorbed molecule, far too high. The methods' agreement is therefore also counted without it."], "members": [{"member": "at a threefold atom at the trench's edge and the dimer atom that it bears (bare In and bare As)", "note": "In its lowest product a fragment is also bonded to a further atom of the surface, and other members may have missed such a form.", "r²SCAN+rVV10": 0.01, "HSE06-D3(BJ)": 0.0, "rev-vdW-DF2": 0.03, "RPBE": 0.41}, {"member": "at the two atoms of one dimer (bare As and bare As)", "r²SCAN+rVV10": 1.14, "HSE06-D3(BJ)": 1.22, "rev-vdW-DF2": 1.06, "RPBE": 1.53}], "agreement": {"margin": 0.03, "all methods but RPBE": {"on_each_member's_sign": {"agree": 1, "disagree": 0, "too_close_to_tell": 1}, "on_each_pair's_order": {"agree": 1, "disagree": 0}}, "all methods": {"on_each_member's_sign": {"agree": 1, "disagree": 0, "too_close_to_tell": 1}, "on_each_pair's_order": {"agree": 1, "disagree": 0}}, "HSE06-D3(BJ) against r²SCAN+rVV10": {"on_each_member's_sign": {"agree": 1, "disagree": 0, "too_close_to_tell": 1}, "on_each_pair's_order": {"agree": 1, "disagree": 0}, "mean_difference": 0.035, "mean_absolute_difference_as_percent_of_the_mean_size": 7.8, "mean_absolute_difference_in_changes_between_members_as_percent_of_their_mean_size": 8.0}, "rev-vdW-DF2 against r²SCAN+rVV10": {"on_each_member's_sign": {"agree": 1, "disagree": 0, "too_close_to_tell": 1}, "on_each_pair's_order": {"agree": 1, "disagree": 0}, "mean_difference": -0.03, "mean_absolute_difference_as_percent_of_the_mean_size": 8.7, "mean_absolute_difference_in_changes_between_members_as_percent_of_their_mean_size": 8.8}, "RPBE against r²SCAN+rVV10": {"on_each_member's_sign": {"agree": 1, "disagree": 0, "too_close_to_tell": 1}, "on_each_pair's_order": {"agree": 1, "disagree": 0}, "mean_difference": 0.395, "mean_absolute_difference_as_percent_of_the_mean_size": 68.7, "mean_absolute_difference_in_changes_between_members_as_percent_of_their_mean_size": 0.9}}}, {"quantity": "the saddle's energy from the gas, in eV", "methods_and_checks": ["Plane-wave PAW DFT on slabs in the DFT code, with no zero-point terms. A learned potential proposed the structures, r²SCAN+rVV10 converged them, and any other method is a single point on those. This sort of step missed our check against measurements. Against 3 measured activation energies of hydrides' and HCl's sticking on Si(001) and Ge(001), with zero-point terms added and the lowest of our mechanisms for each, r²SCAN+rVV10 was off by 0.33 eV on average (98% of their mean size), and too low in each. On the same structures the error was 0.26 eV (77%) in HSE06-D3(BJ), 0.21 eV (62%) in rev-vdW-DF2, 0.19 eV (57%) in RPBE. An apparent activation energy of sticking is only a rough measure of the saddle's energy from the gas. RPBE has no dispersion term, so can put a state that dispersion binds, as it does a large adsorbed molecule, far too high. The methods' agreement is therefore also counted without it."], "members": [{"member": "at a threefold atom at the trench's edge and the dimer atom that it bears (bare In and bare As)", "note": "In its lowest product a fragment is also bonded to a further atom of the surface, and other members may have missed such a form.", "r²SCAN+rVV10": -1.03, "HSE06-D3(BJ)": -1.2, "rev-vdW-DF2": -0.74, "RPBE": 0.41}, {"member": "at the two atoms of one dimer (bare As and bare As)", "r²SCAN+rVV10": 0.12, "HSE06-D3(BJ)": 0.02, "rev-vdW-DF2": 0.26, "RPBE": 1.53}], "agreement": {"margin": 0.03, "all methods but RPBE": {"on_each_member's_sign": {"agree": 1, "disagree": 0, "too_close_to_tell": 1}, "on_each_pair's_order": {"agree": 1, "disagree": 0}}, "all methods": {"on_each_member's_sign": {"agree": 0, "disagree": 1, "too_close_to_tell": 1}, "on_each_pair's_order": {"agree": 1, "disagree": 0}}, "HSE06-D3(BJ) against r²SCAN+rVV10": {"on_each_member's_sign": {"agree": 1, "disagree": 0, "too_close_to_tell": 1}, "on_each_pair's_order": {"agree": 1, "disagree": 0}, "mean_difference": -0.135, "mean_absolute_difference_as_percent_of_the_mean_size": 23.5, "mean_absolute_difference_in_changes_between_members_as_percent_of_their_mean_size": 6.1}, "rev-vdW-DF2 against r²SCAN+rVV10": {"on_each_member's_sign": {"agree": 2, "disagree": 0}, "on_each_pair's_order": {"agree": 1, "disagree": 0}, "mean_difference": 0.215, "mean_absolute_difference_as_percent_of_the_mean_size": 37.4, "mean_absolute_difference_in_changes_between_members_as_percent_of_their_mean_size": 13.0}, "RPBE against r²SCAN+rVV10": {"on_each_member's_sign": {"agree": 1, "disagree": 1}, "on_each_pair's_order": {"agree": 1, "disagree": 0}, "mean_difference": 1.43, "mean_absolute_difference_as_percent_of_the_mean_size": 247.8, "mean_absolute_difference_in_changes_between_members_as_percent_of_their_mean_size": 2.6}}}, {"quantity": "the adsorption energy, in eV", "methods_and_checks": ["Plane-wave PAW DFT on slabs in the DFT code, with no zero-point terms. A learned potential proposed the structures, r²SCAN+rVV10 converged them, and any other method is a single point on those. This sort of step missed our check against measurements. Against 3 measured activation energies of hydrides' and HCl's sticking on Si(001) and Ge(001), with zero-point terms added and the lowest of our mechanisms for each, r²SCAN+rVV10 was off by 0.33 eV on average (98% of their mean size), and too low in each. On the same structures the error was 0.26 eV (77%) in HSE06-D3(BJ), 0.21 eV (62%) in rev-vdW-DF2, 0.19 eV (57%) in RPBE. An apparent activation energy of sticking is only a rough measure of the saddle's energy from the gas. RPBE has no dispersion term, so can put a state that dispersion binds, as it does a large adsorbed molecule, far too high. The methods' agreement is therefore also counted without it."], "members": [{"member": "at a threefold atom at the trench's edge and the dimer atom that it bears (bare In and bare As)", "note": "In its lowest product a fragment is also bonded to a further atom of the surface, and other members may have missed such a form.", "r²SCAN+rVV10": -1.05, "HSE06-D3(BJ)": -1.19, "rev-vdW-DF2": -0.76, "RPBE": 0.39}, {"member": "at the two atoms of one dimer (bare As and bare As)", "r²SCAN+rVV10": -1.02, "HSE06-D3(BJ)": -1.2, "rev-vdW-DF2": -0.8, "RPBE": 0.34}], "agreement": {"margin": 0.03, "all methods but RPBE": {"on_each_member's_sign": {"agree": 2, "disagree": 0}, "on_each_pair's_order": {"agree": 0, "disagree": 0, "too_close_to_tell": 1}}, "all methods": {"on_each_member's_sign": {"agree": 0, "disagree": 2}, "on_each_pair's_order": {"agree": 0, "disagree": 0, "too_close_to_tell": 1}}, "HSE06-D3(BJ) against r²SCAN+rVV10": {"on_each_member's_sign": {"agree": 2, "disagree": 0}, "on_each_pair's_order": {"agree": 0, "disagree": 0, "too_close_to_tell": 1}, "mean_difference": -0.16, "mean_absolute_difference_as_percent_of_the_mean_size": 15.5, "mean_absolute_difference_in_changes_between_members_as_percent_of_their_mean_size": 133.3}, "rev-vdW-DF2 against r²SCAN+rVV10": {"on_each_member's_sign": {"agree": 2, "disagree": 0}, "on_each_pair's_order": {"agree": 0, "disagree": 0, "too_close_to_tell": 1}, "mean_difference": 0.255, "mean_absolute_difference_as_percent_of_the_mean_size": 24.6, "mean_absolute_difference_in_changes_between_members_as_percent_of_their_mean_size": 233.3}, "RPBE against r²SCAN+rVV10": {"on_each_member's_sign": {"agree": 0, "disagree": 2}, "on_each_pair's_order": {"agree": 0, "disagree": 0, "too_close_to_tell": 1}, "mean_difference": 1.4, "mean_absolute_difference_as_percent_of_the_mean_size": 135.3, "mean_absolute_difference_in_changes_between_members_as_percent_of_their_mean_size": 266.7}}}, {"quantity": "the reaction energy, in eV", "methods_and_checks": ["Plane-wave PAW DFT on slabs in the DFT code, with no zero-point terms. A learned potential proposed the structures, r²SCAN+rVV10 converged them, and any other method is a single point on those. This sort of step missed our check against measurements. Against 3 measured activation energies of hydrides' and HCl's sticking on Si(001) and Ge(001), with zero-point terms added and the lowest of our mechanisms for each, r²SCAN+rVV10 was off by 0.33 eV on average (98% of their mean size), and too low in each. On the same structures the error was 0.26 eV (77%) in HSE06-D3(BJ), 0.21 eV (62%) in rev-vdW-DF2, 0.19 eV (57%) in RPBE. An apparent activation energy of sticking is only a rough measure of the saddle's energy from the gas. RPBE has no dispersion term, so can put a state that dispersion binds, as it does a large adsorbed molecule, far too high. The methods' agreement is therefore also counted without it."], "members": [{"member": "at a threefold atom at the trench's edge and the dimer atom that it bears (bare In and bare As)", "note": "In its lowest product a fragment is also bonded to a further atom of the surface, and other members may have missed such a form.", "r²SCAN+rVV10": -1.48, "HSE06-D3(BJ)": -1.72, "rev-vdW-DF2": -1.2, "RPBE": -0.14}, {"member": "at the two atoms of one dimer (bare As and bare As)", "r²SCAN+rVV10": -1.76, "HSE06-D3(BJ)": -1.99, "rev-vdW-DF2": -1.42, "RPBE": -0.24}], "agreement": {"margin": 0.03, "all methods but RPBE": {"on_each_member's_sign": {"agree": 2, "disagree": 0}, "on_each_pair's_order": {"agree": 1, "disagree": 0}}, "all methods": {"on_each_member's_sign": {"agree": 2, "disagree": 0}, "on_each_pair's_order": {"agree": 1, "disagree": 0}}, "HSE06-D3(BJ) against r²SCAN+rVV10": {"on_each_member's_sign": {"agree": 2, "disagree": 0}, "on_each_pair's_order": {"agree": 1, "disagree": 0}, "mean_difference": -0.235, "mean_absolute_difference_as_percent_of_the_mean_size": 14.5, "mean_absolute_difference_in_changes_between_members_as_percent_of_their_mean_size": 3.6}, "rev-vdW-DF2 against r²SCAN+rVV10": {"on_each_member's_sign": {"agree": 2, "disagree": 0}, "on_each_pair's_order": {"agree": 1, "disagree": 0}, "mean_difference": 0.31, "mean_absolute_difference_as_percent_of_the_mean_size": 19.1, "mean_absolute_difference_in_changes_between_members_as_percent_of_their_mean_size": 21.4}, "RPBE against r²SCAN+rVV10": {"on_each_member's_sign": {"agree": 2, "disagree": 0}, "on_each_pair's_order": {"agree": 1, "disagree": 0}, "mean_difference": 1.43, "mean_absolute_difference_as_percent_of_the_mean_size": 88.3, "mean_absolute_difference_in_changes_between_members_as_percent_of_their_mean_size": 64.3}}}]}